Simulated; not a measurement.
{"series": "the step X• + HCl → X–Cl + H (X is the site's own atom), at the dangling bonds in a stack of GeO₂ on Ge(001)", "what_changes": "the site", "about": "These values are gathered from the members' own records, and the series may have further members that aren't given here. A pair of members is compared in the methods that have both. The methods disagree on it if two put it in opposite orders, each by more than any stated margin, and it's otherwise too close to tell if one is within that margin. Signs are counted likewise. A percentage is null where the mean size is within the margin. Agreement between methods doesn't show that they're right.", "quantities": [{"quantity": "the reaction energy, in eV", "methods_and_checks": ["Plane-wave PAW DFT, with waves that fade out about a cutoff of 510 eV and end at 561, the one k-point (¼, ¼, ¼) and 0.01 eV of Gaussian smearing. A learned potential proposed each route, and r²SCAN and HSE06 each relaxed its ends and its elastic band, unless a member's note says otherwise. The other hybrids are single points on HSE06's path, and the other functionals on r²SCAN's. Each member has its own lowest route, so the partner atoms can differ, as well as what the series changes. A route has a start and an end. Each is this route's own local minimum, with the reactants or the products side by side, and their lowest form can lie well under it. A site alone was relaxed once from the clean stack's structure, with no search for lower forms. Against 10 measured activation energies of H₂'s reaction with dangling bonds and of the H's loss, with zero-point terms, HSE06 was 0.35 eV off on average (16% of their size). That missed our marks, but beat predicting no change between like cases. The others' mean misses were: HISS 0.36 eV (17%), r²SCAN 0.39 eV (18%). At the Si and Ge of a channel, its barriers counted from H₂ in the gas were on average 0.33 eV too low (21%), and its energies to free an H atom 0.48 eV too high (18%). Some of the measured barriers count from H₂ dissolved in the oxide, which could move that first error by 0.1 eV (6%) either way. Those are all in Si, SiGe, SiC or SiO₂, and no other material's, passivant's or step's energy was checked."], "members": [{"member": "a dangling bond on Ge, backed by three Ge, at H101, 1.5 Å into the Ge from interface 2, Ge(001) under GeO₂", "note": "In r²SCAN the H that is given off ends bonded to Ge12, and not as a free atom. In r²SCAN the program warned that an end may lie above its minimum, which would make the barrier from it too low. In r²SCAN the path from the end has to climb at least 0.84 eV out of a well past the top, which is more than its barrier. So no rate is given that way. In r²SCAN the path passes a well of at least 0.84 eV, so it is more than one step, and only one of its tops was climbed. In r²SCAN the path dips at least 0.84 eV under its start on that side of the top, so the barrier from that dip is higher. The hybrids' values are single points on r²SCAN's path. In r²SCAN another route's start, with the reactants placed otherwise, lies 1.31 eV under this one's, so the barrier from there is that much higher.", "HSE06": 0.01, "HISS": 0.09, "LC-ωPBE": 0.08, "r²SCAN": 0.01, "r²SCAN+rVV10": 0.01, "RPBE": -0.11}, {"member": "a dangling bond on Ge, backed by three Ge, at H98, 0.9 Å into the Ge from interface 1, Ge(001) under GeO₂", "note": "In HSE06 and r²SCAN the program warned that an end may lie above its minimum, which would make the barrier from it too low. In HSE06 and r²SCAN an atom over 5 Å away moves by over 0.4 Å between the ends, so the energies may include a change in the stack itself.", "HSE06": 1.23, "HISS": 1.15, "LC-ωPBE": 0.92, "r²SCAN": 1.23, "r²SCAN+rVV10": 1.21, "RPBE": 1.43}], "agreement": {"margin": 0.05, "all methods": {"on_each_member's_sign": {"agree": 1, "disagree": 1}, "on_each_pair's_order": {"agree": 1, "disagree": 0}}, "HISS against HSE06": {"on_each_member's_sign": {"agree": 1, "disagree": 0, "too_close_to_tell": 1}, "on_each_pair's_order": {"agree": 1, "disagree": 0}, "mean_difference": 0.0, "mean_absolute_difference_as_percent_of_the_mean_size": 12.9, "mean_absolute_difference_in_changes_between_members_as_percent_of_their_mean_size": 13.1}, "LC-ωPBE against HSE06": {"on_each_member's_sign": {"agree": 1, "disagree": 0, "too_close_to_tell": 1}, "on_each_pair's_order": {"agree": 1, "disagree": 0}, "mean_difference": -0.12, "mean_absolute_difference_as_percent_of_the_mean_size": 30.6, "mean_absolute_difference_in_changes_between_members_as_percent_of_their_mean_size": 31.1}, "r²SCAN against HSE06": {"on_each_member's_sign": {"agree": 1, "disagree": 0, "too_close_to_tell": 1}, "on_each_pair's_order": {"agree": 1, "disagree": 0}, "mean_difference": 0.0, "mean_absolute_difference_as_percent_of_the_mean_size": 0.0, "mean_absolute_difference_in_changes_between_members_as_percent_of_their_mean_size": 0.0}, "r²SCAN+rVV10 against HSE06": {"on_each_member's_sign": {"agree": 1, "disagree": 0, "too_close_to_tell": 1}, "on_each_pair's_order": {"agree": 1, "disagree": 0}, "mean_difference": -0.01, "mean_absolute_difference_as_percent_of_the_mean_size": 1.6, "mean_absolute_difference_in_changes_between_members_as_percent_of_their_mean_size": 1.6}, "RPBE against HSE06": {"on_each_member's_sign": {"agree": 1, "disagree": 0, "too_close_to_tell": 1}, "on_each_pair's_order": {"agree": 1, "disagree": 0}, "mean_difference": 0.04, "mean_absolute_difference_as_percent_of_the_mean_size": 25.8, "mean_absolute_difference_in_changes_between_members_as_percent_of_their_mean_size": 26.2}}}, {"quantity": "the reaction energy between the separated reactants and products, in eV", "methods_and_checks": ["Plane-wave PAW DFT, with waves that fade out about a cutoff of 510 eV and end at 561, the one k-point (¼, ¼, ¼) and 0.01 eV of Gaussian smearing. A learned potential proposed each route, and r²SCAN and HSE06 each relaxed its ends and its elastic band, unless a member's note says otherwise. The other hybrids are single points on HSE06's path, and the other functionals on r²SCAN's. Each member has its own lowest route, so the partner atoms can differ, as well as what the series changes. A route has a start and an end. Each is this route's own local minimum, with the reactants or the products side by side, and their lowest form can lie well under it. A site alone was relaxed once from the clean stack's structure, with no search for lower forms. Against 10 measured activation energies of H₂'s reaction with dangling bonds and of the H's loss, with zero-point terms, HSE06 was 0.35 eV off on average (16% of their size). That missed our marks, but beat predicting no change between like cases. The others' mean misses were: HISS 0.36 eV (17%), r²SCAN 0.39 eV (18%). At the Si and Ge of a channel, its barriers counted from H₂ in the gas were on average 0.33 eV too low (21%), and its energies to free an H atom 0.48 eV too high (18%). Some of the measured barriers count from H₂ dissolved in the oxide, which could move that first error by 0.1 eV (6%) either way. Those are all in Si, SiGe, SiC or SiO₂, and no other material's, passivant's or step's energy was checked."], "members": [{"member": "a dangling bond on Ge, backed by three Ge, at H101, 1.5 Å into the Ge from interface 2, Ge(001) under GeO₂", "note": "In r²SCAN the H that is given off ends bonded to Ge12, and not as a free atom. In r²SCAN the program warned that an end may lie above its minimum, which would make the barrier from it too low. In r²SCAN the path from the end has to climb at least 0.84 eV out of a well past the top, which is more than its barrier. So no rate is given that way. In r²SCAN the path passes a well of at least 0.84 eV, so it is more than one step, and only one of its tops was climbed. In r²SCAN the path dips at least 0.84 eV under its start on that side of the top, so the barrier from that dip is higher. The hybrids' values are single points on r²SCAN's path. In r²SCAN another route's start, with the reactants placed otherwise, lies 1.31 eV under this one's, so the barrier from there is that much higher.", "HSE06": 1.91, "HISS": 1.8, "LC-ωPBE": 1.68, "r²SCAN": 1.8, "r²SCAN+rVV10": 1.56, "RPBE": 2.5}, {"member": "a dangling bond on Ge, backed by three Ge, at H98, 0.9 Å into the Ge from interface 1, Ge(001) under GeO₂", "note": "In HSE06 and r²SCAN the program warned that an end may lie above its minimum, which would make the barrier from it too low. In HSE06 and r²SCAN an atom over 5 Å away moves by over 0.4 Å between the ends, so the energies may include a change in the stack itself.", "HSE06": 1.81, "HISS": 1.66, "LC-ωPBE": 1.48, "r²SCAN": 1.7, "r²SCAN+rVV10": 1.46, "RPBE": 2.42}, {"member": "a dangling bond on Ge, backed by three O, at H104, 3.7 Å into the amorphous GeO₂ from interface 2, Ge(001) under GeO₂", "note": "In HSE06 and r²SCAN the H that is given off ends bonded to Ge14, and not as a free atom. In HSE06 and r²SCAN the program warned that an end may lie above its minimum, which would make the barrier from it too low. In HSE06 the path passes a well of at least 0.72 eV, so it is more than one step, and only one of its tops was climbed. In HSE06 the path dips at least 0.26 eV under its start on that side of the top, so the barrier from that dip is higher. In r²SCAN the path passes a well of at least 0.87 eV, so it is more than one step, and only one of its tops was climbed. In r²SCAN the path dips at least 0.29 eV under its start on that side of the top, so the barrier from that dip is higher.", "HSE06": 1.19, "HISS": 0.95, "LC-ωPBE": 0.91, "r²SCAN": 1.12, "r²SCAN+rVV10": 0.89, "RPBE": 1.98}], "agreement": {"margin": 0.05, "all methods": {"on_each_member's_sign": {"agree": 3, "disagree": 0}, "on_each_pair's_order": {"agree": 3, "disagree": 0}}, "HISS against HSE06": {"on_each_member's_sign": {"agree": 3, "disagree": 0}, "on_each_pair's_order": {"agree": 3, "disagree": 0}, "mean_difference": -0.167, "mean_absolute_difference_as_percent_of_the_mean_size": 10.2, "mean_absolute_difference_in_changes_between_members_as_percent_of_their_mean_size": 18.1}, "LC-ωPBE against HSE06": {"on_each_member's_sign": {"agree": 3, "disagree": 0}, "on_each_pair's_order": {"agree": 3, "disagree": 0}, "mean_difference": -0.28, "mean_absolute_difference_as_percent_of_the_mean_size": 17.1, "mean_absolute_difference_in_changes_between_members_as_percent_of_their_mean_size": 13.9}, "r²SCAN against HSE06": {"on_each_member's_sign": {"agree": 3, "disagree": 0}, "on_each_pair's_order": {"agree": 3, "disagree": 0}, "mean_difference": -0.0967, "mean_absolute_difference_as_percent_of_the_mean_size": 5.9, "mean_absolute_difference_in_changes_between_members_as_percent_of_their_mean_size": 5.6}, "r²SCAN+rVV10 against HSE06": {"on_each_member's_sign": {"agree": 3, "disagree": 0}, "on_each_pair's_order": {"agree": 3, "disagree": 0}, "mean_difference": -0.333, "mean_absolute_difference_as_percent_of_the_mean_size": 20.4, "mean_absolute_difference_in_changes_between_members_as_percent_of_their_mean_size": 6.9}, "RPBE against HSE06": {"on_each_member's_sign": {"agree": 3, "disagree": 0}, "on_each_pair's_order": {"agree": 3, "disagree": 0}, "mean_difference": 0.663, "mean_absolute_difference_as_percent_of_the_mean_size": 40.5, "mean_absolute_difference_in_changes_between_members_as_percent_of_their_mean_size": 27.8}}}, {"quantity": "the barrier from the start, in eV", "methods_and_checks": ["Plane-wave PAW DFT, with waves that fade out about a cutoff of 510 eV and end at 561, the one k-point (¼, ¼, ¼) and 0.01 eV of Gaussian smearing. A learned potential proposed each route, and r²SCAN and HSE06 each relaxed its ends and its elastic band, unless a member's note says otherwise. The other hybrids are single points on HSE06's path, and the other functionals on r²SCAN's. Each member has its own lowest route, so the partner atoms can differ, as well as what the series changes. A route has a start and an end. Each is this route's own local minimum, with the reactants or the products side by side, and their lowest form can lie well under it. A site alone was relaxed once from the clean stack's structure, with no search for lower forms. Against 10 measured activation energies of H₂'s reaction with dangling bonds and of the H's loss, with zero-point terms, HSE06 was 0.35 eV off on average (16% of their size). That missed our marks, but beat predicting no change between like cases. The others' mean misses were: HISS 0.36 eV (17%), r²SCAN 0.39 eV (18%). At the Si and Ge of a channel, its barriers counted from H₂ in the gas were on average 0.33 eV too low (21%), and its energies to free an H atom 0.48 eV too high (18%). Some of the measured barriers count from H₂ dissolved in the oxide, which could move that first error by 0.1 eV (6%) either way. Those are all in Si, SiGe, SiC or SiO₂, and no other material's, passivant's or step's energy was checked."], "members": [{"member": "a dangling bond on Ge, backed by three Ge, at H98, 0.9 Å into the Ge from interface 1, Ge(001) under GeO₂", "note": "In HSE06 and r²SCAN the program warned that an end may lie above its minimum, which would make the barrier from it too low. In HSE06 and r²SCAN an atom over 5 Å away moves by over 0.4 Å between the ends, so the energies may include a change in the stack itself.", "HSE06": 1.55, "HISS": 1.53, "LC-ωPBE": 1.52, "r²SCAN": 1.48, "r²SCAN+rVV10": 1.47, "RPBE": 1.69}, {"member": "a dangling bond on Ge, backed by three O, at H104, 3.7 Å into the amorphous GeO₂ from interface 2, Ge(001) under GeO₂", "note": "In HSE06 and r²SCAN the H that is given off ends bonded to Ge14, and not as a free atom. In HSE06 and r²SCAN the program warned that an end may lie above its minimum, which would make the barrier from it too low. In HSE06 the path passes a well of at least 0.72 eV, so it is more than one step, and only one of its tops was climbed. In HSE06 the path dips at least 0.26 eV under its start on that side of the top, so the barrier from that dip is higher. In r²SCAN the path passes a well of at least 0.87 eV, so it is more than one step, and only one of its tops was climbed. In r²SCAN the path dips at least 0.29 eV under its start on that side of the top, so the barrier from that dip is higher.", "HSE06": 1.38, "HISS": 1.42, "LC-ωPBE": 1.49, "r²SCAN": 1.32, "r²SCAN+rVV10": 1.3, "RPBE": 1.64}], "agreement": {"margin": 0.05, "all methods": {"on_each_member's_sign": {"agree": 2, "disagree": 0}, "on_each_pair's_order": {"agree": 0, "disagree": 0, "too_close_to_tell": 1}}, "HISS against HSE06": {"on_each_member's_sign": {"agree": 2, "disagree": 0}, "on_each_pair's_order": {"agree": 1, "disagree": 0}, "mean_difference": 0.01, "mean_absolute_difference_as_percent_of_the_mean_size": 2.0, "mean_absolute_difference_in_changes_between_members_as_percent_of_their_mean_size": 35.3}, "LC-ωPBE against HSE06": {"on_each_member's_sign": {"agree": 2, "disagree": 0}, "on_each_pair's_order": {"agree": 0, "disagree": 0, "too_close_to_tell": 1}, "mean_difference": 0.04, "mean_absolute_difference_as_percent_of_the_mean_size": 4.8, "mean_absolute_difference_in_changes_between_members_as_percent_of_their_mean_size": 82.4}, "r²SCAN against HSE06": {"on_each_member's_sign": {"agree": 2, "disagree": 0}, "on_each_pair's_order": {"agree": 1, "disagree": 0}, "mean_difference": -0.065, "mean_absolute_difference_as_percent_of_the_mean_size": 4.4, "mean_absolute_difference_in_changes_between_members_as_percent_of_their_mean_size": 5.9}, "r²SCAN+rVV10 against HSE06": {"on_each_member's_sign": {"agree": 2, "disagree": 0}, "on_each_pair's_order": {"agree": 1, "disagree": 0}, "mean_difference": -0.08, "mean_absolute_difference_as_percent_of_the_mean_size": 5.5, "mean_absolute_difference_in_changes_between_members_as_percent_of_their_mean_size": 0.0}, "RPBE against HSE06": {"on_each_member's_sign": {"agree": 2, "disagree": 0}, "on_each_pair's_order": {"agree": 0, "disagree": 0, "too_close_to_tell": 1}, "mean_difference": 0.2, "mean_absolute_difference_as_percent_of_the_mean_size": 13.7, "mean_absolute_difference_in_changes_between_members_as_percent_of_their_mean_size": 70.6}}}, {"quantity": "the top's height over the separated reactants, with the site neutral, any molecule in the gas and any carrier at the band edge of Ge, in eV", "methods_and_checks": ["Plane-wave PAW DFT, with waves that fade out about a cutoff of 510 eV and end at 561, the one k-point (¼, ¼, ¼) and 0.01 eV of Gaussian smearing. A learned potential proposed each route, and r²SCAN and HSE06 each relaxed its ends and its elastic band, unless a member's note says otherwise. The other hybrids are single points on HSE06's path, and the other functionals on r²SCAN's. Each member has its own lowest route, so the partner atoms can differ, as well as what the series changes. A route has a start and an end. Each is this route's own local minimum, with the reactants or the products side by side, and their lowest form can lie well under it. A site alone was relaxed once from the clean stack's structure, with no search for lower forms. Against 10 measured activation energies of H₂'s reaction with dangling bonds and of the H's loss, with zero-point terms, HSE06 was 0.35 eV off on average (16% of their size). That missed our marks, but beat predicting no change between like cases. The others' mean misses were: HISS 0.36 eV (17%), r²SCAN 0.39 eV (18%). At the Si and Ge of a channel, its barriers counted from H₂ in the gas were on average 0.33 eV too low (21%), and its energies to free an H atom 0.48 eV too high (18%). Some of the measured barriers count from H₂ dissolved in the oxide, which could move that first error by 0.1 eV (6%) either way. Those are all in Si, SiGe, SiC or SiO₂, and no other material's, passivant's or step's energy was checked."], "members": [{"member": "a dangling bond on Ge, backed by three Ge, at H98, 0.9 Å into the Ge from interface 1, Ge(001) under GeO₂", "note": "In HSE06 and r²SCAN the program warned that an end may lie above its minimum, which would make the barrier from it too low. In HSE06 and r²SCAN an atom over 5 Å away moves by over 0.4 Å between the ends, so the energies may include a change in the stack itself.", "HSE06": 2.2, "HISS": 2.09, "LC-ωPBE": 2.14, "r²SCAN": 1.87, "r²SCAN+rVV10": 1.56, "RPBE": 2.87}, {"member": "a dangling bond on Ge, backed by three O, at H104, 3.7 Å into the amorphous GeO₂ from interface 2, Ge(001) under GeO₂", "note": "In HSE06 and r²SCAN the H that is given off ends bonded to Ge14, and not as a free atom. In HSE06 and r²SCAN the program warned that an end may lie above its minimum, which would make the barrier from it too low. In HSE06 the path passes a well of at least 0.72 eV, so it is more than one step, and only one of its tops was climbed. In HSE06 the path dips at least 0.26 eV under its start on that side of the top, so the barrier from that dip is higher. In r²SCAN the path passes a well of at least 0.87 eV, so it is more than one step, and only one of its tops was climbed. In r²SCAN the path dips at least 0.29 eV under its start on that side of the top, so the barrier from that dip is higher.", "HSE06": 1.38, "HISS": 1.34, "LC-ωPBE": 1.46, "r²SCAN": 1.1, "r²SCAN+rVV10": 0.81, "RPBE": 2.03}], "agreement": {"margin": 0.05, "all methods": {"on_each_member's_sign": {"agree": 2, "disagree": 0}, "on_each_pair's_order": {"agree": 1, "disagree": 0}}, "HISS against HSE06": {"on_each_member's_sign": {"agree": 2, "disagree": 0}, "on_each_pair's_order": {"agree": 1, "disagree": 0}, "mean_difference": -0.075, "mean_absolute_difference_as_percent_of_the_mean_size": 4.2, "mean_absolute_difference_in_changes_between_members_as_percent_of_their_mean_size": 8.5}, "LC-ωPBE against HSE06": {"on_each_member's_sign": {"agree": 2, "disagree": 0}, "on_each_pair's_order": {"agree": 1, "disagree": 0}, "mean_difference": 0.01, "mean_absolute_difference_as_percent_of_the_mean_size": 3.9, "mean_absolute_difference_in_changes_between_members_as_percent_of_their_mean_size": 17.1}, "r²SCAN against HSE06": {"on_each_member's_sign": {"agree": 2, "disagree": 0}, "on_each_pair's_order": {"agree": 1, "disagree": 0}, "mean_difference": -0.305, "mean_absolute_difference_as_percent_of_the_mean_size": 17.0, "mean_absolute_difference_in_changes_between_members_as_percent_of_their_mean_size": 6.1}, "r²SCAN+rVV10 against HSE06": {"on_each_member's_sign": {"agree": 2, "disagree": 0}, "on_each_pair's_order": {"agree": 1, "disagree": 0}, "mean_difference": -0.605, "mean_absolute_difference_as_percent_of_the_mean_size": 33.8, "mean_absolute_difference_in_changes_between_members_as_percent_of_their_mean_size": 8.5}, "RPBE against HSE06": {"on_each_member's_sign": {"agree": 2, "disagree": 0}, "on_each_pair's_order": {"agree": 1, "disagree": 0}, "mean_difference": 0.66, "mean_absolute_difference_as_percent_of_the_mean_size": 36.9, "mean_absolute_difference_in_changes_between_members_as_percent_of_their_mean_size": 2.4}}}]}